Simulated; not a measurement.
{"formula": "TiBr2F", "space_group": "Immm", "property": "orbital make-up of the electronic states", "method": {"name": "r²SCAN+U+rVV10 (U = 1.4 eV on Ti), with Löwdin's projections of the states", "program": "our DFT code", "known_error": "In our tests on eleven compounds of Cr to Ni, VASP's U, which acts on other orbitals than our DFT code's, gave the d states 1 to 9 points more of the valence edge, in one made the lowest empty state another band's, and moved the d states' centre up by up to 0.4 eV and the anion's p down by up to 0.6 in the five where those were compared, while another choice of orbitals often changes a share by 10 to 60% of itself."}, "notes": ["Our DFT code projects the states on free atoms' orbitals, made orthogonal by Löwdin's method, and our own script averages over energy, so counts and shares are approximate.", "A shell's centre is the mean energy of the middle 80% of its filled states, over all its element's atoms, and its marks are the means around their 10% and 90% points. Its count includes its share of the bonds, so a formally empty shell has one too.", "What a shell has below the lowest energy that is counted, as in the 2s bands of N, O and F, is left out, so its count can be short.", "Energies are from the valence-band top, and states are counted down to −12 eV. A shell may have gaps between its marks, so its centre is a mean and needn't be a level. Weight in a distant band can pull a mark far out, and the centre too.", "The U lowers the filled states of the shell that it acts on and raises the empty ones, so these figures depend on its size.", "The shares of the highest filled and the lowest empty state are means over any states that are degenerate with them. Those within 0.3 eV can differ, since a flatter band nearby can outweigh that state.", "The rest of the states lies in shells that aren't named, such as most elements' outer s, or in no orbital, as between the atoms. Most metals' empty p shells aren't projected on, so their neighbours' counts and shares take in part of that weight.", "These states are calculated without spin–orbit coupling, which would split Br 4p.", "The remaining notes are on the crystal's structure and ground state.", "In our tests on five chlorides and bromides, the gap in r²SCAN with a U was up to 1.5 eV too narrow. We have tested no fluoride, whose gap may be several eV too narrow.", "r²SCAN+U+rVV10 can choose the wrong magnetic order, or give one to a crystal that really has none.", "A U can give moments to a compound with one d electron that really has none, as it does the metal SrVO₃, and VO₂, whose ions really pair."], "caution": "The crystal's structure or ground state is in some doubt; see the notes after the results.", "structure": {"cell": {"a": 3.702, "b": 3.902, "c": 12.842}, "sites": [["Ti", "2a", 0, 0, 0], ["Br", "4j", 0.5, 0, 0.1413], ["F", "2d", 0.5, 0, 0.5]], "relaxed_in": "r²SCAN+U+rVV10 (U = 1.4 eV on Ti)", "starting_structure": "a calculated one, made by putting other elements into a structure from the Materials Project or the Crystallography Open Database and relaxing it with the learned potential PET-OMat"}, "values": {"filled_shells": {"Ti 3d": {"electrons_per_atom": 2.2, "centre_eV": -2.33, "lower_mark_eV": -6.5, "upper_mark_eV": -0.2}, "Br 4p": {"electrons_per_atom": 5.4, "centre_eV": -2.42, "lower_mark_eV": -3.8, "upper_mark_eV": -1.4}, "F 2p": {"electrons_per_atom": 5.6, "centre_eV": -6.25, "lower_mark_eV": -7.7, "upper_mark_eV": -5.4}}, "shares_within_0.3_eV_of_the_valence_band_top_percent": {"Ti 3d": 74, "Br 4p": 25, "the rest": 1}, "shares_within_0.3_eV_of_the_conduction_band_bottom_percent": {"Ti 3d": 92, "Br 4p": 6, "F 2p": 1, "the rest": 1}, "shares_of_the_highest_filled_state_percent": {"Ti 3d": 68, "Br 4p": 30, "the rest": 1}, "shares_of_the_lowest_empty_state_percent": {"Ti 3d": 97, "Br 4p": 3}}, "ground_state": {"method": "r²SCAN+U+rVV10", "program": "our DFT code", "energy_above_hull_meV_per_atom": 0, "magnetic_order": "antiferromagnetic"}, "notes_on_the_results": {"notes": ["The remaining notes are on the crystal's structure and ground state.", "Learned potentials relaxed some other structures of this formula and put them higher, and DFT didn't calculate them, so one may still be lower.", "The electrons with a U may settle in several states, and this is the lowest that a search found in this cell."]}, "run_times": {"this_property": ["Our DFT code, r²SCAN+U+rVV10 single point with density of states (8 atoms, 196 k-points, 1,800-point k-mesh for the density of states, spin-polarised): 31 s on 16 vCPUs (Intel Xeon)."]}}